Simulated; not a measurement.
{"formula": "Ni3ZnB", "space_group": "Pmma", "property": "optical response and colour of a metal", "method": {"name": "r²SCAN", "program": "dft", "known_error": "In our tests on 21 metals, its reflectance near 633 nm missed the measured one by 4 percentage points in the median, but by 19 to 28 in copper, TiN and AuAl₂, and in an earlier test by 38 in VN."}, "notes": ["The spectrum is that of independent particles, without local fields or spin–orbit coupling. The free electrons' damping isn't calculated, but taken as 0.1 eV. The transitions between bands are smeared by 0.1 eV, and their lifetimes, which would smooth peaks and dips, are left out.", "A reflectance is a flat surface's at normal incidence, and the colour is that of its mirror reflection in daylight. They and ε are means over polarisations. The film is free-standing and has that mean ε, and the sunlight is AM1.5G. The sphere is far smaller than the wavelength, and a value for a range is a mean over photon energy.", "The lowest plasmon is taken as the first energy at which ε₁ rises through zero with an ε₂ under 2, or under 5 if that zero is sharp. The strongest peak of energy loss can lie far higher. Over 8 eV ε₁ often grazes zero, so the plasmon can be many eV wide, and another zero could have counted. Its energy hasn't been tested against measurement."], "structure": {"cell": {"a": 6.767, "b": 2.488, "c": 5.882}, "sites": [["Ni", "2e", 0.25, 0, 0.0528], ["Ni", "4i", 0.0516, 0, 0.7173], ["Zn", "2f", 0.25, 0.5, 0.4287], ["B", "2b", 0, 0.5, 0]], "relaxed_in": "r²SCAN", "starting_structure": "a calculated one from the Alexandria database"}, "values": {"unscreened_plasma_energy_of_free_electrons_eV": 4.3, "least_unscreened_plasma_energy_over_polarisations_eV": 3.46, "polarisation_of_plasmon_and_onset": "along b", "lowest_plasmon_eV": 14.68, "interband_onset_eV": null, "reflectance_percent": {"450 nm": 52, "550 nm": 55, "633 nm": 58, "650 nm": 58}, "permittivity_at_633_nm": {"ε1": -4.1, "ε2": 20}, "interband_ε2": {"0.5 eV": 69, "0.75 eV": 49, "1 eV": 46, "1.25 eV": 30, "1.5 eV": 24, "2 eV": 19, "3 eV": 12, "5 eV": 8.5}, "plasmonic_quality_−ε1/ε2_at_633_nm": 0.2, "colour_CIELAB": {"L*": 79, "a*": 1, "b*": 4, "C*": 4}, "sunlight_absorbed_by_an_opaque_piece_percent": 39, "daylight_through_a_10_nm_film_percent": 25, "width_of_hyperbolic_range_eV": 0.0, "absorption_of_a_small_sphere_in_water_um2_per_um3": {"400 to 700 nm": 17, "700 to 1350 nm": 5.0}, "mean_interband_ε2_from_800_to_2500_nm": 42}, "ground_state": {"method": "r²SCAN", "program": "dft", "energy_above_hull_meV_per_atom": 81, "magnetic_order": "none"}, "notes_on_the_results": {"notes": ["The free electrons' plasma energy is 4.30 eV (4.1 along a, 5.2 along b and 3.5 along c). The plasmon is given for light polarised along b, where the crystal conducts best. That polarisation's ε₁ first rises through zero at 2.86 eV, but with an ε₂ of 12 that is too damped to count as a plasmon. The lowest zero that is sharp, or has little loss, is the plasmon at 14.68 eV.", "For light polarised along b, the ε₂ of the transitions between bands is already over 1 at 0.3 eV, the lowest energy that is looked at, so no onset is given. A clear window, in which it stays under 1 just above the plasmon, is looked for only where the plasmon lies under 5 eV.", "At 633 nm, depending on the polarisation, it reflects 56% along a, 57% along b and 61% along c, a contrast of 5 points.", "The absorption of a small sphere of it in water has no strong, clear peak between 0.5 and 5 eV, but rises to 49 μm² per μm³ by 5 eV. The sphere's plasmon needs ε₁ near −3.5 and a small ε₂.", "From 5.90 eV to 7.13 eV, ε₁ is negative for one polarisation and positive for another, and that is the widest of several such stretches. But to count as hyperbolic it has to be larger in size than ε₂ in both, and no such range is 0.05 eV wide. Within that stretch it comes nearest at 6.72 eV, where ε is −2.2 + 5.7i along a, 1.0 + 6.0i along b and −1.1 + 5.4i along c."]}, "run_times": {"this_property": ["r²SCAN single point with independent-particle optics (10 atoms, 576 k-points, 144-point k-mesh for the optics, 136 bands, k·p interpolation between the k-points): 2.3 min on 4 vCPUs (Intel Xeon)."]}}